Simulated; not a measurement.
{"formula": "SrLaGa3O7", "space_group": "Cmm2", "property": "dielectric response", "method": {"name": "r²SCAN perturbation theory, at 0 K", "program": "dft", "known_error": "In our tests against measurements, in r²SCAN, electronic permittivities of main-group and closed-shell compounds were typically 4% too high (65 crystals), and static ones under 20 were 4% off (85, mostly measured at room temperature)."}, "notes": ["The indices and the reflectance, at normal incidence, hold well below the gap and above the vibrations, and the polarisability is by Clausius and Mossotti's relation. A single permittivity is a mean over directions, and the single index and the reflectance follow from the mean electronic permittivity. The principal indices are listed lowest first, and the birefringence is their spread.", "Tensors have x along a and y in the plane of a and b, and a Born tensor is that of the atom at its site's listed position, with a row for each direction of the field. An element's sites are numbered in the structure's order.", "The listed frequencies are harmonic, at Γ and transverse, with each degenerate set given once. Stability away from Γ wasn't calculated.", "The static permittivity is for a cell that keeps its shape, so it leaves out any part from a piezoelectric strain.", "The remaining notes are on the crystal's structure and ground state.", "The gap in r²SCAN is typically 20 to 30% too narrow, by our tests."], "values": {"static_permittivity": 12.1, "electronic_permittivity": 3.42, "ionic_permittivity": 8.64, "refractive_index": 1.85, "principal_refractive_indices": [1.823, 1.858, 1.865], "birefringence": 0.042, "reflectance_below_the_gap": 0.089, "electronic_polarisability_Å3_per_formula_unit": 18.4, "static_permittivity_tensor": [[14.4, 0, 0], [0, 12.6, 0], [0, 0, 9.15]], "electronic_permittivity_tensor": [[3.48, 0, 0], [0, 3.32, 0], [0, 0, 3.45]], "born_charges_e": [{"site": "Sr", "mean": 2.51, "tensor": [[2.35, 0, 0], [0, 2.76, -0.17], [0, -0.19, 2.43]]}, {"site": "La", "mean": 4.01, "tensor": [[4.61, 0, -0.13], [0, 3.29, 0], [0.04, 0, 4.13]]}, {"site": "Ga1", "mean": 2.75, "tensor": [[2.78, -0.25, 0], [-0.23, 3.16, 0], [0, 0, 2.3]]}, {"site": "Ga2", "mean": 2.6, "tensor": [[2.65, 0, 0.17], [0, 2.45, 0], [-0.05, 0, 2.69]]}, {"site": "Ga3", "mean": 2.56, "tensor": [[2.62, 0, 0], [0, 2.33, -0.17], [0, 0.13, 2.73]]}, {"site": "O1", "mean": -2.06, "tensor": [[-2.76, 0, 0], [0, -1.56, 0], [0, 0, -1.87]]}, {"site": "O2", "mean": -2.22, "tensor": [[-2.02, 0, 0], [0, -2.31, 0], [0, 0, -2.33]]}, {"site": "O3", "mean": -2.11, "tensor": [[-2.4, 0, -0.37], [0, -1.54, 0], [-0.46, 0, -2.39]]}, {"site": "O4", "mean": -2.09, "tensor": [[-2.0, 0, 0], [0, -1.93, 0.25], [0, 0.3, -2.33]]}, {"site": "O5", "mean": -1.98, "tensor": [[-2.29, 0.3, 0.15], [0.32, -1.86, 0], [0.2, -0.12, -1.78]]}, {"site": "O6", "mean": -2.07, "tensor": [[-1.82, -0.07, 0.26], [-0.04, -2.43, -0.38], [0.28, -0.38, -1.94]]}], "infrared_active_frequencies_cm-1": [63, 72, 104, 105, 111, 113, 115, 128, 128, 131, 154, 160, 167, 168, 175, 178, 181, 203, 210, 215, 219, 222, 228, 237, 238, 245, 264, 279, 287, 299, 301, 308, 333, 395, 418, 419, 469, 487, 491, 498, 509, 515, 526, 532, 622, 642, 651, 654, 659, 660, 678, 681, 726, 757, 780, 810], "permittivity_that_each_adds": [0.02, 0.09, 0.23, 1.32, 0.93, 0.04, 0.17, 0.0, 0.01, 0.01, 0.65, 0.0, 0.0, 0.01, 0.14, 0.05, 0.0, 0.38, 0.0, 0.01, 0.51, 0.0, 0.04, 1.1, 0.11, 0.01, 0.01, 0.88, 0.35, 0.03, 0.05, 0.34, 0.01, 0.01, 0.04, 0.01, 0.06, 0.0, 0.08, 0.02, 0.03, 0.02, 0.0, 0.31, 0.14, 0.01, 0.17, 0.11, 0.0, 0.08, 0.02, 0.0, 0.01, 0.0, 0.0, 0.02], "other_optical_frequencies_cm-1": [59, 69, 136, 157, 159, 210, 237, 283, 290, 495, 506, 662, 741], "highest_polar_longitudinal_frequency_cm-1": 821}, "measured": ["Measured on SrLaGa3O7 (melilite, P-421m): refractive index 1.82 (single crystal, at 633 nm, Pr-doped).", "Measured on SrLaGa3O7 (P-421m): static permittivity 12.85 (single crystal, in the basal plane, 300 K, microwave frequency)."], "structure": {"cell": {"a": 11.395, "b": 11.372, "c": 5.336}, "sites": [["Sr", "4e", 0, 0.1616, 0], ["La", "4d", 0.3364, 0, 0.0173], ["Ga", "4c", 0.25, 0.25, 0.51], ["Ga", "4d", 0.144, 0, 0.4751], ["Ga", "4e", 0, 0.3565, 0.5426], ["O", "2a", 0, 0, 0.3273], ["O", "2b", 0, 0.5, 0.7067], ["O", "4d", 0.1485, 0, 0.8119], ["O", "4e", 0, 0.3683, 0.205], ["O", "8f", 0.1264, 0.2918, 0.7114], ["O", "8f", 0.2158, 0.1241, 0.305]], "relaxed_in": "r²SCAN", "starting_structure": "a calculated one from the Alexandria database"}, "ground_state": {"method": "r²SCAN", "program": "dft", "energy_above_hull_meV_per_atom": 0, "magnetic_order": "none"}, "notes_on_the_results": {"notes": ["Of the 8.64 that the ions add to the mean permittivity, 1.32 comes from the vibration at 105 cm⁻¹ (kinetic energy 56% Sr, 24% Ga and 15% O), 1.10 from that at 237 cm⁻¹ (85% O and 14% Ga) and 0.93 from that at 111 cm⁻¹ (47% Ga, 20% Sr, 20% O and 13% La). The lowest vibration that adds 0.1 or more is at 104 cm⁻¹ (44% Ga, 38% La and 14% O), and adds 0.23. The polar vibrations' mean frequency, weighted by what each adds and taken over inverse squares, is 157 cm⁻¹.", "The lowest optical vibration's kinetic energy is 61% La and 25% Sr, and the highest one's 92% O."]}, "run_times": {"this_property": ["r²SCAN DFPT Γ-point phonons, permittivity and Born charges with their ground state (24 atoms, 24 k-points, further k-points of its own for the field's response): 74 s on 16 vCPUs (AMD EPYC)."]}}